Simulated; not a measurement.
{"formula": "BaYAu", "space_group": "P4/nmm", "property": "plasma frequency and Fermi velocity", "method": {"name": "r²SCAN", "program": "The DFT code and BoltzTraP2 26.3.1", "known_error": "In our tests on 28 metals, its plasma frequencies missed the measured ones by 13% in the median and were mostly too high, most of all in the magnets Fe and FeSn, at 1.7 and 2.6 times the measured."}, "notes": ["BoltzTraP2 interpolated the bands from 140 irreducible k-points. The sums over the Fermi surface are at 300 K, without spin–orbit coupling. The plasma frequency is Drude's, unscreened. All electrons are taken to have one mean free path λ, which isn't calculated. Correlations that make electrons heavier are left out.", "These are the figures of the magnetic order that is given, and can change much with that order."], "caution": "The crystal's structure or ground state is in some doubt; see the notes after the results.", "structure": {"origin_choice": 2, "cell": {"a": 5.155, "c": 7.7}, "sites": [["Ba", "2c", 0.25, 0.25, 0.3835], ["Y", "2a", 0.75, 0.25, 0], ["Au", "2c", 0.25, 0.25, 0.8171]], "relaxed_in": "r²SCAN", "starting_structure": "a calculated one from the Alexandria database"}, "values": {"plasma_frequency_eV": 2.17, "rms_fermi_velocity_1e5_m_per_s": 2.43, "resistivity_times_mean_free_path_1e-16_ohm_m2": 27.1, "lowest_plasma_frequency_eV": 1.45, "highest_plasma_frequency_eV": 2.46, "resistivity_times_mean_free_path_along_best_axis_1e-16_ohm_m2": 21.5, "resistivity_times_mean_free_path_along_worst_axis_1e-16_ohm_m2": 55.8}, "ground_state": {"method": "r²SCAN", "program": "dft", "energy_above_hull_meV_per_atom": null, "magnetic_order": "antiferromagnetic"}, "notes_on_the_results": {"notes": ["The plasma frequency is 2.46 eV in the ab plane and 1.45 along c, with a root mean square of 2.17. On their own k-mesh, these sums have 1.04 states per eV and atom at the Fermi level.", "The resistivity times λ is 21.5 × 10⁻¹⁶ Ω m² in the ab plane and 55.8 along c, with a harmonic mean of 27.1.", "The remaining notes are on the crystal's structure and ground state.", "The spin density's absolute value adds up to 0.85 μB per formula unit, and the moments within atomic spheres, without their signs, to 0.06. Before it's relaxed, this state lies 2.5 meV per atom below the one without spin, and 2.9 on a finer k-mesh. Another pattern of the spins is too close in energy to rank, so the pattern is in doubt, and with it the bands near the Fermi level. DFT often gives a metal weak moments that the real one lacks, so this one's may not be real.", "A further run with spin–orbit coupling ended with markedly other moments than the ground state's, which may or may not be the coupling's doing.", "The energy above the hull has no value, since the competing phases weren't searched for spins that no one atom holds, which could lower them too."]}, "run_times": {"this_property": ["r²SCAN single point with band energies, 3 runs (12 atoms, 256 k-points, spin-polarised): from 3.4 min (bands at 60 k-points) to 8.1 min (bands at 30 k-points) on 4 vCPUs (Intel Xeon), summing to 18 min.", "r²SCAN single point with band energies, 2 runs (12 atoms, 256 k-points, bands at 320 k-points, spin-polarised): 98 s to 3.6 min each on 16 vCPUs (Intel Xeon).", "BoltzTraP2, band interpolation and Boltzmann transport, 3 runs (12 atoms, 18 bands): from 5 s (140 irreducible k-points) to 6 s (60 irreducible k-points) on 4 vCPUs, summing to 17 s.", "Together these used 2.6 vCPU-hours."]}}